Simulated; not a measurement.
{"formula": "YCoNi2", "space_group": "R-3m", "property": "magnetocrystalline anisotropy and orbital moments", "method": {"name": "r²SCAN with spin–orbit coupling, in the projected form, by second variation, summed by tetrahedra", "program": "dft", "known_error": "On 20 ferromagnetic metals in our tests, given their measured structures and orders, it had the measured easy direction for 16 and the anisotropy constant within a factor of two for 10, but another order can reverse its sign. r²SCAN has no unique form for spins that can tilt. On 60 random magnets with small cells, in the DFT code but with smearing, older PAW data and coarser k-meshes, the spin–orbit part in its multicollinear form, which we trust less, differed from the projected form's by a median of 21%, and had the other sign for 6. In the projected form, second variation came within 10% of self-consistent runs for 56 of the 58 of those that had both."}, "notes": ["The anisotropy is for 0 K, and includes the dipolar energy. We haven't tested the orbital moments against measurements.", "An element's sites are numbered as they come in the structure.", "The remaining notes are on the crystal's structure and ground state.", "r²SCAN puts the magnetic metals Cr, Fe and Co too low in energy beside many of their compounds, so one that has been made can seem unstable, most of all where that element is among its competing phases.", "r²SCAN can give a metal moments that are too large, or that the real one lacks, and can choose the wrong order."], "caution": "Some of these results are doubtful; see the notes after them.", "values": {"anisotropy_constant_MJ_per_m3": 0.2, "anisotropy_energy_meV_per_magnetic_atom": 0.072, "easy_axis": "c", "direction_is_clear_of_the_k_point_error": false, "spin_magnetisation_T": 0.41, "orbital_moments_μB": {"spins along c": {"Y1": -0.021, "Y2": -0.011, "Co1": 0.067, "Co2": 0.107, "Ni": 0.029}, "spins along a": {"Y1": -0.006, "Y2": -0.005, "Co1": 0.07, "Co2": 0.08, "Ni": 0.028}}}, "structure": {"cell": {"a": 4.954, "c": 24.308}, "sites": [["Y", "3a", 0, 0, 0], ["Y", "6c", 0, 0, 0.1385], ["Co", "3b", 0, 0, 0.5], ["Co", "6c", 0, 0, 0.3308], ["Ni", "18h", 0.1651, 0.8349, 0.4137]], "relaxed_in": "r²SCAN", "starting_structure": "a calculated one from the Open Quantum Materials Database"}, "ground_state": {"method": "r²SCAN", "program": "dft", "energy_above_hull_meV_per_atom": 56, "magnetic_order": "ferromagnetic"}, "notes_on_the_results": {"notes": ["Spin–orbit coupling is added to the collinear state by second variation. In r²SCAN the spin moments within atomic spheres are Y1 −0.12, Y2 −0.14, Co1 1.43, Co2 1.81, Ni 0.45 μB. The magnetic atoms are taken to be those of Co1 and Co2.", "The easy axis comes out as c. Spins at right angles to it, along a, cost 0.072 meV per magnetic atom more, so K = 0.201 MJ/m³, to within about 0.143 from the k-points and how they are summed. K is too near its error, so which direction is easier isn't settled.", "In meV per magnetic atom, the energy along a less that along c is made of +0.167 from spin–orbit coupling in second variation with smearing, −0.102 from removing the smearing and +0.008 from the dipolar fields between the atoms (without a sample's shape). Half the change in each element's spin–orbit energy is Y −0.018, Co +0.243, Ni −0.055. That splits what two elements cause together equally between them, and would add up to the first part if second order were exact. The shares leave out what removing the smearing adds, so they are at best a rough guide to which element causes the anisotropy.", "Orbital moments are means over a site's atoms, projected on orthogonalised (Löwdin) atomic orbitals, in second variation, and positive where parallel to the atom's spin.", "The anisotropy field 2|K|/M would be 1.22 T and the hardness 1.22, but no field, magnetic hardness or energy product is given as a value, since K's sign isn't settled.", "The dipolar part is summed over the spin density of the run without spin–orbit coupling. It leaves out each atom's field on itself, taking an atom to be all the points that lie nearest to it. With touching spheres as the atoms, it would be +0.009 meV per magnetic atom, in place of +0.008.", "In its projected form, r²SCAN sees the spin density only along the direction that is being tested, so a tilt of the spins away from that direction has no exchange field.", "By the DFT code's own check, the state without spin–orbit coupling may be unstable. No lower one was sought, and it could have another anisotropy.", "The finest k-mesh has 6,912 points. The directions' energies are summed on it by tetrahedra, which have no smearing but converge more slowly with the k-mesh. The density, the spin and orbital moments and the elements' shares have a Gaussian smearing of 0.1 eV. The PAW data and the cutoff, of 561 eV, are the defaults of the DFT code."]}, "run_times": {"this_property": ["r²SCAN single point (12 atoms, 256 k-points, spin-polarised): 37 s on 4 vCPUs (Intel Xeon).", "NumPy and SciPy, dipolar sum over the spin density: 7 s on 4 vCPUs (Intel Xeon).", "r²SCAN single point with force-theorem magnetic anisotropy, continued from the converged state, 2 runs (12 atoms, 256 k-points, spin-polarised): 4.4 min (2,048-point k-mesh for the non-self-consistent bands) and 9.8 min (6,912-point k-mesh for the non-self-consistent bands) on 4 vCPUs (Intel Xeon).", "Together these used 60 vCPU-minutes."]}}